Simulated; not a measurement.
{"formula": "BaSe2O5", "space_group": "P2_1/c", "property": "shifts of the vibrations at Γ with pressure", "method": {"name": "harmonic modes at Γ, from force constants by perturbation theory in r²SCAN, in cells with 2% less and more volume, with the shape and atoms relaxed", "program": "The DFT code, with our own scripts for the modes and their slopes", "known_error": "In our tests on 14 insulators without moments, half of 62 measured slopes, all under 10 cm⁻¹ per GPa, were met within 0.4, and nine in ten within 1.1."}, "notes": ["A Grüneisen parameter is −d ln ν/d ln V, and a slope is that times the frequency over the bulk modulus, both at zero pressure and 0 K.", "Under 50 cm⁻¹ neither a Grüneisen parameter nor a slope counts as a value, since a small error in the forces can change them much.", "In our tests, two codes' Grüneisen parameters differed by up to 0.15 for lines above 170 cm⁻¹, and mostly by up to 0.4 for those from 90 to 150, and none under 90 was compared. For a line near 90 cm⁻¹ that pressure softens fast, they were −5.9 and −4.4.", "Polar modes are taken at their transverse frequencies.", "The cell's angles change too, so the axes' changes needn't add up to the volume's.", "The remaining notes are on the crystal's structure and ground state.", "The gap in r²SCAN is typically 20 to 30% too narrow, by our tests."], "structure": {"cell": {"a": 4.577, "b": 11.756, "c": 9.786, "beta": 92.48}, "sites": [["Ba", "4e", 0.2434, 0.1692, 0.4619], ["Se", "4e", 0.1852, 0.6053, 0.7436], ["Se", "4e", 0.2688, 0.5808, 0.355], ["O", "4e", 0.1169, 0.0358, 0.1578], ["O", "4e", 0.1554, 0.1566, 0.7584], ["O", "4e", 0.2335, 0.6913, 0.4598], ["O", "4e", 0.2404, 0.5585, 0.9043], ["O", "4e", 0.2887, 0.6388, 0.2001]], "relaxed_in": "r²SCAN", "starting_structure": "a calculated one from the Materials Project"}, "values": {"highest_mode_slope_cm-1_per_GPa": 5.3, "highest_mode_gruneisen_parameter": 0.23, "least_gruneisen_parameter_of_modes_from_50_cm-1": -0.05, "modes": [{"frequency_cm-1": 42, "symmetry": "Ag", "allowed_in": "Raman", "gruneisen_parameter": null, "slope_cm-1_per_GPa": null, "kinetic_energy_and_motion": "Se 43%, Ba 37%, O 20%"}, {"frequency_cm-1": 44, "symmetry": "Au", "allowed_in": "infrared", "gruneisen_parameter": null, "slope_cm-1_per_GPa": null, "kinetic_energy_and_motion": "Se 46%, O 28%, Ba 26%; shifts Se₂O₅ groups"}, {"frequency_cm-1": 53, "symmetry": "Ag", "allowed_in": "Raman", "gruneisen_parameter": 1.3, "slope_cm-1_per_GPa": 1.8, "kinetic_energy_and_motion": "Ba 58%, O 24%, Se 18%"}, {"frequency_cm-1": 58, "symmetry": "Bg", "allowed_in": "Raman", "gruneisen_parameter": 2.1, "slope_cm-1_per_GPa": 3.2, "kinetic_energy_and_motion": "Se 43%, Ba 38%, O 19%"}, {"frequency_cm-1": 59, "symmetry": "Au", "allowed_in": "infrared", "gruneisen_parameter": 2.2, "slope_cm-1_per_GPa": 3.5, "kinetic_energy_and_motion": "Se 52%, O 24%, Ba 24%; shifts Se₂O₅ groups"}, {"frequency_cm-1": 65, "symmetry": "Bu", "allowed_in": "infrared", "gruneisen_parameter": 1.9, "slope_cm-1_per_GPa": 3.3, "kinetic_energy_and_motion": "Ba 80%"}, {"frequency_cm-1": 65, "symmetry": "Ag", "allowed_in": "Raman", "gruneisen_parameter": 1.8, "slope_cm-1_per_GPa": 3.1, "kinetic_energy_and_motion": "Ba 48%, Se 29%, O 23%"}, {"frequency_cm-1": 69, "symmetry": "Bg", "allowed_in": "Raman", "gruneisen_parameter": 2.9, "slope_cm-1_per_GPa": 5.2, "kinetic_energy_and_motion": "Se 59%, O 27%; shifts Se₂O₅ groups"}, {"frequency_cm-1": 71, "symmetry": "Au", "allowed_in": "infrared", "gruneisen_parameter": 1.7, "slope_cm-1_per_GPa": 3.2, "kinetic_energy_and_motion": "Ba 57%, Se 27%, O 16%"}, {"frequency_cm-1": 75, "symmetry": "Bg", "allowed_in": "Raman", "gruneisen_parameter": 1.6, "slope_cm-1_per_GPa": 3.2, "kinetic_energy_and_motion": "Ba 68%, O 18%"}, {"frequency_cm-1": 79, "symmetry": "Ag", "allowed_in": "Raman", "gruneisen_parameter": 1.8, "slope_cm-1_per_GPa": 3.8, "kinetic_energy_and_motion": "Se 63%, O 23%; shifts Se₂O₅ groups"}, {"frequency_cm-1": 81, "symmetry": "Bg", "allowed_in": "Raman", "gruneisen_parameter": 1.7, "slope_cm-1_per_GPa": 3.6, "kinetic_energy_and_motion": "Ba 42%, Se 32%, O 26%"}, {"frequency_cm-1": 82, "symmetry": "Ag", "allowed_in": "Raman", "gruneisen_parameter": 1.9, "slope_cm-1_per_GPa": 4.1, "kinetic_energy_and_motion": "Se 53%, Ba 25%, O 22%; shifts Se₂O₅ groups"}, {"frequency_cm-1": 85, "symmetry": "Au", "allowed_in": "infrared", "gruneisen_parameter": 1.7, "slope_cm-1_per_GPa": 3.9, "kinetic_energy_and_motion": "Ba 38%, O 33%, Se 29%"}, {"frequency_cm-1": 87, "symmetry": "Bu", "allowed_in": "infrared", "gruneisen_parameter": 2.3, "slope_cm-1_per_GPa": 5.3, "kinetic_energy_and_motion": "Se 63%, O 29%; shifts Se₂O₅ groups"}, {"frequency_cm-1": 92, "symmetry": "Bu", "allowed_in": "infrared", "gruneisen_parameter": 2.1, "slope_cm-1_per_GPa": 5.1, "kinetic_energy_and_motion": "Ba 53%, Se 27%, O 19%"}, {"frequency_cm-1": 98, "symmetry": "Bg", "allowed_in": "Raman", "gruneisen_parameter": 2.0, "slope_cm-1_per_GPa": 5.2, "kinetic_energy_and_motion": "Ba 61%, Se 19%, O 19%"}, {"frequency_cm-1": 102, "symmetry": "Bu", "allowed_in": "infrared", "gruneisen_parameter": 1.8, "slope_cm-1_per_GPa": 4.7, "kinetic_energy_and_motion": "Se 49%, O 28%, Ba 22%"}, {"frequency_cm-1": 103, "symmetry": "Ag", "allowed_in": "Raman", "gruneisen_parameter": 2.0, "slope_cm-1_per_GPa": 5.5, "kinetic_energy_and_motion": "Se 49%, O 28%, Ba 23%"}, {"frequency_cm-1": 104, "symmetry": "Au", "allowed_in": "infrared", "gruneisen_parameter": 2.2, "slope_cm-1_per_GPa": 6.1, "kinetic_energy_and_motion": "Se 50%, O 36%; turns Se₂O₅ groups"}, {"frequency_cm-1": 106, "symmetry": "Bg", "allowed_in": "Raman", "gruneisen_parameter": 1.8, "slope_cm-1_per_GPa": 5.0, "kinetic_energy_and_motion": "Se 61%, O 31%; shifts Se₂O₅ groups"}, {"frequency_cm-1": 113, "symmetry": "Bu", "allowed_in": "infrared", "gruneisen_parameter": 1.6, "slope_cm-1_per_GPa": 4.9, "kinetic_energy_and_motion": "Se 43%, Ba 29%, O 28%"}, {"frequency_cm-1": 113, "symmetry": "Ag", "allowed_in": "Raman", "gruneisen_parameter": 2.2, "slope_cm-1_per_GPa": 6.5, "kinetic_energy_and_motion": "Ba 45%, O 28%, Se 27%"}, {"frequency_cm-1": 117, "symmetry": "Bg", "allowed_in": "Raman", "gruneisen_parameter": 2.1, "slope_cm-1_per_GPa": 6.4, "kinetic_energy_and_motion": "Se 54%, O 37%"}, {"frequency_cm-1": 118, "symmetry": "Au", "allowed_in": "infrared", "gruneisen_parameter": 1.1, "slope_cm-1_per_GPa": 3.4, "kinetic_energy_and_motion": "Ba 46%, O 38%, Se 16%"}, {"frequency_cm-1": 118, "symmetry": "Bu", "allowed_in": "infrared", "gruneisen_parameter": 1.2, "slope_cm-1_per_GPa": 3.6, "kinetic_energy_and_motion": "O 47%, Se 40%"}, {"frequency_cm-1": 121, "symmetry": "Ag", "allowed_in": "Raman", "gruneisen_parameter": 2.1, "slope_cm-1_per_GPa": 6.7, "kinetic_energy_and_motion": "O 52%, Ba 32%, Se 16%"}, {"frequency_cm-1": 122, "symmetry": "Au", "allowed_in": "infrared", "gruneisen_parameter": 1.6, "slope_cm-1_per_GPa": 5.3, "kinetic_energy_and_motion": "Se 45%, O 34%, Ba 21%"}, {"frequency_cm-1": 126, "symmetry": "Bg", "allowed_in": "Raman", "gruneisen_parameter": 1.4, "slope_cm-1_per_GPa": 4.5, "kinetic_energy_and_motion": "O 34%, Se 34%, Ba 32%"}, {"frequency_cm-1": 130, "symmetry": "Au", "allowed_in": "infrared", "gruneisen_parameter": 2.2, "slope_cm-1_per_GPa": 7.5, "kinetic_energy_and_motion": "O 58%, Se 23%, Ba 19%"}, {"frequency_cm-1": 133, "symmetry": "Bu", "allowed_in": "infrared", "gruneisen_parameter": 2.0, "slope_cm-1_per_GPa": 7.0, "kinetic_energy_and_motion": "O 75%, Se 18%"}, {"frequency_cm-1": 134, "symmetry": "Ag", "allowed_in": "Raman", "gruneisen_parameter": 1.8, "slope_cm-1_per_GPa": 6.3, "kinetic_energy_and_motion": "O 49%, Se 42%"}, {"frequency_cm-1": 140, "symmetry": "Bg", "allowed_in": "Raman", "gruneisen_parameter": 1.0, "slope_cm-1_per_GPa": 3.6, "kinetic_energy_and_motion": "O 67%, Se 23%"}, {"frequency_cm-1": 161, "symmetry": "Ag", "allowed_in": "Raman", "gruneisen_parameter": 2.4, "slope_cm-1_per_GPa": 10.0, "kinetic_energy_and_motion": "O 95%; turns Se₂O₅ groups"}, {"frequency_cm-1": 163, "symmetry": "Bg", "allowed_in": "Raman", "gruneisen_parameter": 1.8, "slope_cm-1_per_GPa": 7.7, "kinetic_energy_and_motion": "O 64%, Se 33%; bends Se₂O₅ groups"}, {"frequency_cm-1": 163, "symmetry": "Bu", "allowed_in": "infrared", "gruneisen_parameter": 2.1, "slope_cm-1_per_GPa": 9.1, "kinetic_energy_and_motion": "O 71%, Se 23%; bends Se₂O₅ groups"}, {"frequency_cm-1": 164, "symmetry": "Au", "allowed_in": "infrared", "gruneisen_parameter": 2.6, "slope_cm-1_per_GPa": 11.4, "kinetic_energy_and_motion": "O 86%"}, {"frequency_cm-1": 172, "symmetry": "Bu", "allowed_in": "infrared", "gruneisen_parameter": 1.53, "slope_cm-1_per_GPa": 6.9, "kinetic_energy_and_motion": "O 70%, Se 29%; bends Se₂O₅ groups"}, {"frequency_cm-1": 172, "symmetry": "Au", "allowed_in": "infrared", "gruneisen_parameter": 1.52, "slope_cm-1_per_GPa": 6.9, "kinetic_energy_and_motion": "O 58%, Se 41%; bends Se₂O₅ groups"}, {"frequency_cm-1": 176, "symmetry": "Ag", "allowed_in": "Raman", "gruneisen_parameter": 1.43, "slope_cm-1_per_GPa": 6.6, "kinetic_energy_and_motion": "O 57%, Se 41%; bends Se₂O₅ groups"}, {"frequency_cm-1": 176, "symmetry": "Bu", "allowed_in": "infrared", "gruneisen_parameter": 2.07, "slope_cm-1_per_GPa": 9.6, "kinetic_energy_and_motion": "O 79%; bends Se₂O₅ groups"}, {"frequency_cm-1": 178, "symmetry": "Bg", "allowed_in": "Raman", "gruneisen_parameter": 2.06, "slope_cm-1_per_GPa": 9.6, "kinetic_energy_and_motion": "O 87%"}, {"frequency_cm-1": 188, "symmetry": "Ag", "allowed_in": "Raman", "gruneisen_parameter": 1.57, "slope_cm-1_per_GPa": 7.8, "kinetic_energy_and_motion": "O 89%; bends Se₂O₅ groups"}, {"frequency_cm-1": 193, "symmetry": "Bg", "allowed_in": "Raman", "gruneisen_parameter": 1.7, "slope_cm-1_per_GPa": 8.6, "kinetic_energy_and_motion": "O 69%, Se 23%; bends Se₂O₅ groups"}, {"frequency_cm-1": 199, "symmetry": "Au", "allowed_in": "infrared", "gruneisen_parameter": 1.68, "slope_cm-1_per_GPa": 8.8, "kinetic_energy_and_motion": "O 81%; bends Se₂O₅ groups"}, {"frequency_cm-1": 236, "symmetry": "Bg", "allowed_in": "Raman", "gruneisen_parameter": 0.82, "slope_cm-1_per_GPa": 5.1, "kinetic_energy_and_motion": "O 81%, Se 17%; bends Se₂O₅ groups"}, {"frequency_cm-1": 237, "symmetry": "Au", "allowed_in": "infrared", "gruneisen_parameter": 0.64, "slope_cm-1_per_GPa": 4.0, "kinetic_energy_and_motion": "O 78%, Se 21%; bends Se₂O₅ groups"}, {"frequency_cm-1": 239, "symmetry": "Bu", "allowed_in": "infrared", "gruneisen_parameter": 0.77, "slope_cm-1_per_GPa": 4.8, "kinetic_energy_and_motion": "O 82%, Se 18%; bends Se₂O₅ groups"}, {"frequency_cm-1": 241, "symmetry": "Ag", "allowed_in": "Raman", "gruneisen_parameter": 0.79, "slope_cm-1_per_GPa": 5.0, "kinetic_energy_and_motion": "O 80%, Se 20%; bends Se₂O₅ groups"}, {"frequency_cm-1": 282, "symmetry": "Ag", "allowed_in": "Raman", "gruneisen_parameter": 0.5, "slope_cm-1_per_GPa": 3.7, "kinetic_energy_and_motion": "O 74%, Se 26%; bends Se₂O₅ groups"}, {"frequency_cm-1": 284, "symmetry": "Au", "allowed_in": "infrared", "gruneisen_parameter": 0.54, "slope_cm-1_per_GPa": 4.0, "kinetic_energy_and_motion": "O 69%, Se 31%; bends Se₂O₅ groups"}, {"frequency_cm-1": 287, "symmetry": "Bu", "allowed_in": "infrared", "gruneisen_parameter": 0.49, "slope_cm-1_per_GPa": 3.7, "kinetic_energy_and_motion": "O 73%, Se 27%; bends Se₂O₅ groups"}, {"frequency_cm-1": 292, "symmetry": "Bg", "allowed_in": "Raman", "gruneisen_parameter": 0.54, "slope_cm-1_per_GPa": 4.2, "kinetic_energy_and_motion": "O 81%, Se 19%; bends Se₂O₅ groups"}, {"frequency_cm-1": 305, "symmetry": "Au", "allowed_in": "infrared", "gruneisen_parameter": 0.42, "slope_cm-1_per_GPa": 3.3, "kinetic_energy_and_motion": "O 83%, Se 17%; bends Se₂O₅ groups"}, {"frequency_cm-1": 308, "symmetry": "Ag", "allowed_in": "Raman", "gruneisen_parameter": 0.42, "slope_cm-1_per_GPa": 3.4, "kinetic_energy_and_motion": "O 83%, Se 16%; bends Se₂O₅ groups"}, {"frequency_cm-1": 325, "symmetry": "Bu", "allowed_in": "infrared", "gruneisen_parameter": 0.5, "slope_cm-1_per_GPa": 4.3, "kinetic_energy_and_motion": "O 88%; bends Se₂O₅ groups"}, {"frequency_cm-1": 327, "symmetry": "Bg", "allowed_in": "Raman", "gruneisen_parameter": 0.47, "slope_cm-1_per_GPa": 4.1, "kinetic_energy_and_motion": "O 86%; bends Se₂O₅ groups"}, {"frequency_cm-1": 374, "symmetry": "Bg", "allowed_in": "Raman", "gruneisen_parameter": 0.37, "slope_cm-1_per_GPa": 3.6, "kinetic_energy_and_motion": "O 86%; bends Se₂O₅ groups"}, {"frequency_cm-1": 375, "symmetry": "Ag", "allowed_in": "Raman", "gruneisen_parameter": 0.41, "slope_cm-1_per_GPa": 4.1, "kinetic_energy_and_motion": "O 91%; bends Se₂O₅ groups"}, {"frequency_cm-1": 378, "symmetry": "Bu", "allowed_in": "infrared", "gruneisen_parameter": 0.24, "slope_cm-1_per_GPa": 2.4, "kinetic_energy_and_motion": "O 80%, Se 20%; bends Se₂O₅ groups"}, {"frequency_cm-1": 382, "symmetry": "Au", "allowed_in": "infrared", "gruneisen_parameter": 0.41, "slope_cm-1_per_GPa": 4.1, "kinetic_energy_and_motion": "O 92%; bends Se₂O₅ groups"}, {"frequency_cm-1": 386, "symmetry": "Bu", "allowed_in": "infrared", "gruneisen_parameter": 0.35, "slope_cm-1_per_GPa": 3.6, "kinetic_energy_and_motion": "O 92%; bends Se₂O₅ groups"}, {"frequency_cm-1": 396, "symmetry": "Bg", "allowed_in": "Raman", "gruneisen_parameter": 0.35, "slope_cm-1_per_GPa": 3.7, "kinetic_energy_and_motion": "O 83%, Se 16%; bends Se₂O₅ groups"}, {"frequency_cm-1": 398, "symmetry": "Ag", "allowed_in": "Raman", "gruneisen_parameter": 0.3, "slope_cm-1_per_GPa": 3.2, "kinetic_energy_and_motion": "O 76%, Se 24%; bends Se₂O₅ groups"}, {"frequency_cm-1": 399, "symmetry": "Au", "allowed_in": "infrared", "gruneisen_parameter": 0.31, "slope_cm-1_per_GPa": 3.2, "kinetic_energy_and_motion": "O 78%, Se 21%; bends Se₂O₅ groups"}, {"frequency_cm-1": 410, "symmetry": "Bu", "allowed_in": "infrared", "gruneisen_parameter": 0.35, "slope_cm-1_per_GPa": 3.8, "kinetic_energy_and_motion": "O 77%, Se 22%; bends Se₂O₅ groups"}, {"frequency_cm-1": 411, "symmetry": "Au", "allowed_in": "infrared", "gruneisen_parameter": 0.37, "slope_cm-1_per_GPa": 4.0, "kinetic_energy_and_motion": "O 78%, Se 22%; bends Se₂O₅ groups"}, {"frequency_cm-1": 416, "symmetry": "Ag", "allowed_in": "Raman", "gruneisen_parameter": 0.36, "slope_cm-1_per_GPa": 4.0, "kinetic_energy_and_motion": "O 81%, Se 19%; bends Se₂O₅ groups"}, {"frequency_cm-1": 420, "symmetry": "Bg", "allowed_in": "Raman", "gruneisen_parameter": 0.39, "slope_cm-1_per_GPa": 4.3, "kinetic_energy_and_motion": "O 81%, Se 19%; bends Se₂O₅ groups"}, {"frequency_cm-1": 472, "symmetry": "Ag", "allowed_in": "Raman", "gruneisen_parameter": 0.01, "slope_cm-1_per_GPa": 0.1, "kinetic_energy_and_motion": "O 90%; stretches Se–O antisymmetrically"}, {"frequency_cm-1": 477, "symmetry": "Au", "allowed_in": "infrared", "gruneisen_parameter": 0.02, "slope_cm-1_per_GPa": 0.2, "kinetic_energy_and_motion": "O 90%; stretches Se–O antisymmetrically"}, {"frequency_cm-1": 505, "symmetry": "Bg", "allowed_in": "Raman", "gruneisen_parameter": 0.13, "slope_cm-1_per_GPa": 1.7, "kinetic_energy_and_motion": "O 83%, Se 16%; stretches Se–O"}, {"frequency_cm-1": 507, "symmetry": "Bu", "allowed_in": "infrared", "gruneisen_parameter": 0.2, "slope_cm-1_per_GPa": 2.7, "kinetic_energy_and_motion": "O 83%, Se 17%; stretches Se–O symmetrically"}, {"frequency_cm-1": 512, "symmetry": "Ag", "allowed_in": "Raman", "gruneisen_parameter": 0.22, "slope_cm-1_per_GPa": 3.0, "kinetic_energy_and_motion": "O 83%, Se 17%; stretches Se–O"}, {"frequency_cm-1": 513, "symmetry": "Au", "allowed_in": "infrared", "gruneisen_parameter": 0.22, "slope_cm-1_per_GPa": 2.9, "kinetic_energy_and_motion": "O 84%, Se 16%; stretches Se–O"}, {"frequency_cm-1": 516, "symmetry": "Bg", "allowed_in": "Raman", "gruneisen_parameter": 0.12, "slope_cm-1_per_GPa": 1.7, "kinetic_energy_and_motion": "O 85%; stretches Se–O"}, {"frequency_cm-1": 551, "symmetry": "Bu", "allowed_in": "infrared", "gruneisen_parameter": -0.02, "slope_cm-1_per_GPa": -0.2, "kinetic_energy_and_motion": "O 86%; stretches Se–O antisymmetrically"}, {"frequency_cm-1": 771, "symmetry": "Au", "allowed_in": "infrared", "gruneisen_parameter": 0.01, "slope_cm-1_per_GPa": 0.1, "kinetic_energy_and_motion": "O 80%, Se 20%; stretches Se–O antisymmetrically"}, {"frequency_cm-1": 780, "symmetry": "Bg", "allowed_in": "Raman", "gruneisen_parameter": 0.04, "slope_cm-1_per_GPa": 0.8, "kinetic_energy_and_motion": "O 80%, Se 20%; stretches Se–O antisymmetrically"}, {"frequency_cm-1": 780, "symmetry": "Bu", "allowed_in": "infrared", "gruneisen_parameter": 0.03, "slope_cm-1_per_GPa": 0.5, "kinetic_energy_and_motion": "O 80%, Se 20%; stretches Se–O antisymmetrically"}, {"frequency_cm-1": 783, "symmetry": "Ag", "allowed_in": "Raman", "gruneisen_parameter": 0.02, "slope_cm-1_per_GPa": 0.5, "kinetic_energy_and_motion": "O 80%, Se 20%; stretches Se–O antisymmetrically"}, {"frequency_cm-1": 794, "symmetry": "Ag", "allowed_in": "Raman", "gruneisen_parameter": 0.02, "slope_cm-1_per_GPa": 0.4, "kinetic_energy_and_motion": "O 80%, Se 20%; stretches Se–O antisymmetrically"}, {"frequency_cm-1": 794, "symmetry": "Bu", "allowed_in": "infrared", "gruneisen_parameter": 0.11, "slope_cm-1_per_GPa": 2.3, "kinetic_energy_and_motion": "O 80%, Se 20%; stretches Se–O antisymmetrically"}, {"frequency_cm-1": 813, "symmetry": "Bg", "allowed_in": "Raman", "gruneisen_parameter": -0.05, "slope_cm-1_per_GPa": -1.0, "kinetic_energy_and_motion": "O 86%; stretches Se–O"}, {"frequency_cm-1": 814, "symmetry": "Au", "allowed_in": "infrared", "gruneisen_parameter": -0.02, "slope_cm-1_per_GPa": -0.4, "kinetic_energy_and_motion": "O 86%; stretches Se–O"}, {"frequency_cm-1": 823, "symmetry": "Bu", "allowed_in": "infrared", "gruneisen_parameter": 0.04, "slope_cm-1_per_GPa": 0.8, "kinetic_energy_and_motion": "O 87%; stretches Se–O symmetrically"}, {"frequency_cm-1": 832, "symmetry": "Ag", "allowed_in": "Raman", "gruneisen_parameter": 0.12, "slope_cm-1_per_GPa": 2.5, "kinetic_energy_and_motion": "O 87%; stretches Se–O symmetrically"}, {"frequency_cm-1": 837, "symmetry": "Au", "allowed_in": "infrared", "gruneisen_parameter": 0.19, "slope_cm-1_per_GPa": 4.3, "kinetic_energy_and_motion": "O 85%, Se 15%; stretches Se–O"}, {"frequency_cm-1": 853, "symmetry": "Au", "allowed_in": "infrared", "gruneisen_parameter": 0.09, "slope_cm-1_per_GPa": 1.9, "kinetic_energy_and_motion": "O 86%; stretches Se–O"}, {"frequency_cm-1": 855, "symmetry": "Bg", "allowed_in": "Raman", "gruneisen_parameter": 0.08, "slope_cm-1_per_GPa": 1.8, "kinetic_energy_and_motion": "O 86%; stretches Se–O"}, {"frequency_cm-1": 865, "symmetry": "Ag", "allowed_in": "Raman", "gruneisen_parameter": 0.16, "slope_cm-1_per_GPa": 3.6, "kinetic_energy_and_motion": "O 87%; stretches Se–O symmetrically"}, {"frequency_cm-1": 866, "symmetry": "Bu", "allowed_in": "infrared", "gruneisen_parameter": 0.15, "slope_cm-1_per_GPa": 3.3, "kinetic_energy_and_motion": "O 87%; stretches Se–O symmetrically"}, {"frequency_cm-1": 875, "symmetry": "Bg", "allowed_in": "Raman", "gruneisen_parameter": 0.23, "slope_cm-1_per_GPa": 5.3, "kinetic_energy_and_motion": "O 83%, Se 17%; stretches Se–O"}], "bulk_modulus_GPa": 38, "percent_change_of_axes_for_1_percent_of_volume": {"a": 0.25, "b": 0.44, "c": 0.31}}, "ground_state": {"method": "r²SCAN", "program": "dft", "energy_above_hull_meV_per_atom": 0, "magnetic_order": "none"}, "notes_on_the_results": {"notes": ["A separate calculation of its harmonic spectrum, by frozen waves, found no imaginary mode at its own wavevectors."]}, "run_times": {"this_property": ["r²SCAN relaxation in a fixed cell, 7 runs (32 atoms, 72 k-points): from 44 s (4 steps) to 2.2 min (10 steps) on 16 vCPUs (AMD EPYC), summing to 8.6 min.", "r²SCAN DFPT Γ-point phonons with their ground state, 3 runs (32 atoms, 20 k-points): 79 to 84 s each on 16 vCPUs (AMD EPYC), summing to 4.1 min.", "Together these used 3.4 vCPU-hours."]}}